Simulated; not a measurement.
{"formula": "AcRhTeO6", "space_group": "P312", "property": "band gap", "method": {"name": "HSE06, without phonons or spin–orbit coupling, but for the values that name the coupling", "program": "dft", "known_error": "In our tests on 13 compounds of Ru, Rh or Os without moments, to which it gave under 2.3 eV, HSE06's gap was always wider than the measured one, by 0.35 eV on average."}, "notes": ["If this gap lies between the filled and the empty d levels of Rh, excitations within that shell can absorb light far below it.", "The change that spin–orbit coupling makes to the gap is from HSE06 made self-consistent with it."], "structure": {"cell": {"a": 5.266, "c": 5.384}, "sites": [["Rh", "1a", 0, 0, 0], ["Ac", "1d", "1/3", "2/3", 0.5], ["Te", "1e", "2/3", "1/3", 0], ["O", "6l", 0.3471, 0.0434, 0.7975]], "relaxed_in": "r²SCAN", "starting_structure": "a calculated one from the Alexandria database"}, "values": {"band_gap_eV": 3.77, "gap_type": "indirect", "valence_top_at": "M", "conduction_bottom_at": "Γ", "least_direct_gap_eV": 4.08, "least_direct_gap_at": "Γ", "band_gap_with_spin_orbit_eV": 3.73, "least_direct_gap_with_spin_orbit_eV": 3.97}, "ground_state": {"method": "r²SCAN", "program": "dft", "energy_above_hull_meV_per_atom": 0, "band_gap_eV": 2.45, "band_gap_with_spin_orbit_eV": 2.37, "magnetic_order": "none"}, "run_times": {"this_property": ["HSE06 single point with band energies, 2 runs (9 atoms): 15 s (48 k-points, bands at 2 k-points) and 24 s (81 k-points, bands at 7 k-points) on 16 vCPUs (AMD EPYC).", "HSE06+SOC single point with band energies (9 atoms, 48 k-points, bands at 2 k-points): 4.2 min on 32 vCPUs (Intel Xeon).", "Together these used 2.4 vCPU-hours."]}}